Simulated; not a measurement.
{"formula": "KSbSe2", "space_group": "P-1", "property": "relaxed structure and ground state", "method": {"name": "PBEsol", "program": "dft", "in_general": "The crystal is relaxed with density functional theory in a plane-wave PAW code, using PBEsol, a GGA functional, with spin. DFT starts from a learned potential's guess (PET-MAD or PET-OMat) where that lies near the starting structure, and from the starting structure too where the guess goes far. A few collinear magnetic orders are tried wherever a moment survives, and the relaxation keeps the starting symmetry unless such an order lowers it. All this is at 0 K, for perfectly ordered crystals, without zero-point energy, spin–orbit coupling, a Hubbard U or long-range dispersion forces."}, "values": {"volume_Å3_per_atom": 30.03, "density_g_per_cm3": 4.41, "formation_energy_eV_per_atom": -0.67, "band_gap_eV": 1.31, "least_direct_gap_eV": 1.34, "magnetic_order": "none"}, "structure": {"cell": {"a": 6.423, "b": 6.383, "c": 12.415, "alpha": 98.97, "beta": 99.57, "gamma": 102.35}, "sites": [["K", "2i", 0.0585, 0.3111, 0.1515], ["K", "2i", 0.4273, 0.7382, 0.5904], ["Sb", "2i", 0.0761, 0.203, 0.6471], ["Sb", "2i", 0.4923, 0.7682, 0.0859], ["Se", "2i", 0.0587, 0.2164, 0.4072], ["Se", "2i", 0.0974, 0.2227, 0.8778], ["Se", "2i", 0.4759, 0.8181, 0.8634], ["Se", "2i", 0.4943, 0.2622, 0.6768]], "relaxed_in": "PBEsol", "starting_structure": "a measured one from the Crystallography Open Database", "before_relaxation": {"space_group": "P-1", "cell": {"a": 6.445, "b": 6.45, "c": 12.481, "alpha": 99.25, "beta": 99.44, "gamma": 103.16}, "sites": [["K", "2i", 0.0637, 0.3241, 0.1536], ["K", "2i", 0.4159, 0.7264, 0.5868], ["Sb", "2i", 0.0792, 0.1955, 0.6512], ["Sb", "2i", 0.4912, 0.7759, 0.086], ["Se", "2i", 0.0631, 0.2142, 0.4057], ["Se", "2i", 0.1036, 0.2157, 0.8792], ["Se", "2i", 0.4758, 0.8173, 0.8646], ["Se", "2i", 0.4909, 0.2526, 0.6762]]}}, "measured": ["Measured at an unlisted temperature: a = 6.445 Å, b = 6.450 Å, c = 12.481 Å, α = 99.25°, β = 99.44° and γ = 103.16° (Zeitschrift für Naturforschung B 32, 1346, 1977; COD 7221206). The relaxed volume is 1.5% smaller. In the measured cell, the relaxed fractional coordinates put every atom within 0.10 Å of its measured place."], "notes_on_the_results": {"notes": ["Relaxed KSbSe₂: space group P-1, 16 atoms in the primitive cell, 30.03 Å³ per atom, 4.41 g/cm³", "Neighbours: K1 and K2 have 7 Se at 3.20 to 3.79 Å. Sb1 and Sb2 have 4 Se at 2.57 to 2.98 Å [SbSe₄, with angles of 87 to 177°]. Se1 has 2 Sb at 2.57 and 2.98 Å and 4 K (3 at 3.20 to 3.32 and 1 at 3.79 Å). Se2 and Se3 have 2 Sb at 2.57 to 2.83 Å (92 to 93° apart) and 3 K at 3.28 to 3.42 Å. Se4 has 2 Sb at 2.59 and 2.97 Å and 4 K at 3.26 to 3.61 Å. The shortest Sb–Sb distance is 3.77 Å, K–K 3.87 Å and K–Sb 3.87 Å.", "Formation energy: −0.670 eV per atom, from bcc K (space group Im-3m), rhombohedral Sb (space group R-3m) and trigonal Se (space group P3_121).", "Magnetism: no moments survive from a start with parallel spins.", "Band gap (PBEsol): 1.31 eV, indirect, from a point near k = (0.03, 0.5, −0.22) to a point near k = (−0.48, 0.48, 0.14). The least direct gap is 1.34 eV, at a point near k = (−0.48, 0.48, 0.07). Here k is in the reciprocal axes of the conventional cell."]}, "run_times": {"this_calculation": ["PBEsol single point (16 atoms, 24 k-points, spin-polarised): 19 s on 4 vCPUs (AMD EPYC).", "PBEsol single point (16 atoms, 100 k-points): 9 s on 16 vCPUs (AMD EPYC).", "PBEsol relaxation (16 atoms, 24 k-points, 8 steps): 13 s on 16 vCPUs (AMD EPYC).", "PBEsol single point with band energies, 3 runs (16 atoms, 24 k-points): from 10 s (bands at 97 k-points) to 17 s (bands at 111 k-points) on 16 vCPUs, summing to 38 s.", "PBEsol single point with band energies (16 atoms, 24 k-points, bands at 8 k-points): 9 s on 4 vCPUs (AMD EPYC).", "Together these used 18 vCPU-minutes."]}}